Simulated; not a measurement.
{"material": "amorphous SiO₂/largely crystalline HfO₂ with an oxide layer of 75% Be and 25% Li", "family": "dipole layers between amorphous silica and largely crystalline hafnia", "design": {"dopant": "Li", "codopant": "Be", "share": 75}, "added_cations_1e14_per_cm2": {"Be": 5.44, "Li": 1.81}, "method": "Learned potentials made this structure. NEP89 quenched the two films, and PET-MAD relaxed them, and then, with every mass set to 25 u, melted the middle of the stack at 5000 K, held it at 3200 K for 4.5 ps, cooled it to 1400 K in 9 ps and then to 100 K, and relaxed it. r²SCAN at 500 eV (PAW, Γ point, dipole correction) then relaxed it for up to 12 steps, towards 0.12 eV/Å. Atoms tagged 0 stayed where the potentials put them, and those tagged 2 moved as one body. The undoped stacks' and crystalline oxides' values were calculated beforehand in the DFT code, with the same PAW files. A threshold shift is the vacuum step of a blank, which is the same stack with a layer of HfO₂, less this stack's.", "check_against_measurements": "This method missed its check: for six elements, differences between mean shifts were 0.32 V off, where 0.25 was allowed and predicting no change gives 0.44. That supports a large change's direction, and not its size. The other quantities are unchecked. No measured shift was compared for Be. No measured shift was compared for Li.", "limits": "There is no silicon channel, gate metal or fixed charge, and the layer was put at the interface by hand. The potentials have no explicit long-range electrostatics. PET-MAD's energies favour large dipoles more than r²SCAN's do, so it probably exaggerates differences between layers. The slab's free faces can set its gap. The melt's height is fixed by an assumed volume for each oxide, which the added thickness mostly repeats.", "note": "This is one small glass. Its step scatters from glass to glass by 0.6 to 1.2 V, depending on the layer, so only the mean of many is a prediction. A state's shares are as the DFT code divides it among the atoms, and another division would give other shares.", "zero_of_the_shifts": "The blank only adds HfO₂ to HfO₂, which should shift nothing, yet its vacuum step lies 0.26 ± 0.05 V from that of the stack with no layer, for an unknown cause. So the zero of these shifts is unsure by about that much, and those from the blank were mostly more negative than the measured ones. This layer's mean shift is negative from the blank and positive from the stack with no layer, so the calculation doesn't show which way it moves a threshold.", "threshold_shift_of_all_cells_V": {"mean": -0.21, "standard_error": 0.079, "cells": 128, "mean_from_the_stack_with_no_layer": 0.055}, "r2SCAN": {"vacuum_step_hafnia_less_silica_eV": -0.39, "slab_gap_eV": 4.332, "highest_filled_state_shares": {"O": 0.95, "Si": 0.0, "Hf": 0.04, "Be": 0.01, "Li": 0.0}, "lowest_empty_state_shares": {"O": 0.37, "Si": 0.0, "Hf": 0.63, "Be": 0.0, "Li": 0.0}, "threshold_shift_V": -1.387, "largest_force_left_eV_per_angstrom": 0.068, "dopants": {"Be": {"effective_coordination_number": 2.97, "oxygen_bond_angstrom": 1.535, "share_of_its_oxygens_on_Si": 0.69, "share_of_its_oxygens_on_Hf": 0.38}, "Li": {"effective_coordination_number": 2.67, "oxygen_bond_angstrom": 1.961, "share_of_its_oxygens_on_Si": 1.0, "share_of_its_oxygens_on_Hf": 0.17}}, "Si_O_Si_bridges": 39, "oxygens_on_one_Si": 18, "O_O_bonds": 0}, "structure_from_the_learned_potentials": {"cell_angstrom": [10.5, 10.5, 28.0], "elements": "O O Si O Si Si Si O O O O Si O O O O O O O Si O Si O Si O Si Si O O Si O Si O O O O O Si O O Si O Si Si O O Si O O O O Si Si O O O Si O Si O O O O O O O O Si O Si Si O O O O O Hf O O Hf Hf Hf O O Hf O O O O O Hf O O Hf Hf Hf Hf O O O O O Hf O Hf O O O Hf O O O O O O O Hf Hf Hf Hf Hf O Hf Hf O O O O O O Hf O O Hf O O O Hf O O Hf O O O Be Be O O Li O Be Be O O O Li Be O Be", "tags": "101011100100100101101010100100100100001110111010000001001110011101100010112121111111211222211212121111211221211222221111112121111111211112211111111111111111111", "positions_angstrom": [[3.566, 0.915, 9.828], [4.858, 1.587, 7.643], [5.94, 6.478, 10.093], [4.294, 5.002, 6.722], [0.215, 1.459, 11.131], [3.739, 10.15, 10.872], [3.193, 7.274, 9.925], [9.667, 4.363, 6.126], [8.791, 8.791, 8.27], [0.802, 10.423, 10.914], [9.619, 6.216, 7.789], [8.195, 3.984, 6.747], [4.431, 6.614, 10.722], [8.882, 0.385, 5.175], [7.023, 5.058, 6.391], [10.338, 2.508, 9.889], [2.601, 3.229, 5.91], [3.106, 0.073, 12.261], [7.981, 3.34, 10.902], [2.325, 1.642, 6.011], [6.702, 7.684, 12.709], [7.65, 1.052, 6.021], [9.435, 1.252, 12.087], [9.894, 7.629, 8.526], [2.828, 8.822, 10.393], [5.708, 5.776, 6.979], [1.197, 8.036, 6.25], [0.796, 6.9, 12.168], [0.794, 8.129, 7.847], [0.125, 5.529, 6.696], [6.676, 5.511, 11.187], [8.999, 10.402, 8.275], [2.305, 1.253, 7.614], [5.212, 9.633, 11.155], [0.942, 1.291, 5.268], [7.701, 0.554, 7.573], [5.988, 5.991, 8.566], [3.509, 1.893, 8.521], [5.58, 3.352, 12.246], [7.681, 9.833, 11.897], [4.805, 3.158, 13.636], [0.524, 9.231, 5.398], [6.578, 8.805, 11.481], [2.323, 1.34, 12.949], [1.464, 2.218, 11.888], [8.339, 3.732, 8.344], [3.832, 4.695, 15.918], [3.242, 3.494, 8.53], [4.696, 9.592, 7.087], [5.389, 7.23, 6.317], [7.774, 2.646, 5.968], [4.857, 0.524, 6.386], [4.173, 8.086, 6.994], [10.044, 4.987, 10.361], [3.883, 7.493, 8.488], [3.593, 0.827, 5.402], [9.163, 3.656, 9.844], [2.391, 8.364, 13.875], [0.45, 6.293, 10.74], [1.544, 5.079, 7.356], [6.196, 0.616, 5.487], [10.415, 1.326, 16.003], [4.275, 4.541, 14.351], [10.077, 7.53, 10.094], [0.556, 6.672, 5.629], [8.982, 0.337, 9.773], [1.903, 6.311, 9.925], [10.387, 0.167, 5.755], [2.803, 8.039, 6.134], [2.924, 4.26, 7.125], [8.693, 4.688, 14.768], [10.269, 0.291, 7.365], [4.926, 3.057, 19.538], [8.379, 1.18, 19.971], [5.998, 4.754, 21.002], [9.827, 8.792, 13.541], [1.723, 6.5, 21.978], [4.919, 6.499, 19.377], [2.914, 8.267, 18.2], [1.421, 6.781, 18.365], [5.675, 6.847, 17.006], [0.981, 8.923, 12.625], [1.308, 0.48, 13.867], [8.345, 8.248, 20.033], [9.408, 1.251, 21.756], [2.695, 3.618, 16.333], [0.495, 1.135, 18.628], [5.996, 1.253, 21.009], [8.194, 3.001, 22.103], [3.053, 8.252, 21.94], [6.886, 6.506, 20.383], [7.689, 4.446, 16.078], [5.803, 2.475, 14.703], [1.723, 9.997, 21.982], [4.0, 8.281, 20.112], [6.887, 3.002, 20.384], [1.773, 2.961, 18.029], [8.192, 6.496, 22.099], [7.363, 6.262, 18.286], [3.758, 6.33, 16.136], [9.26, 7.874, 16.031], [0.273, 8.639, 18.521], [9.41, 4.752, 21.743], [1.31, 7.03, 16.363], [6.345, 9.981, 16.669], [3.049, 1.249, 21.929], [10.472, 2.994, 21.04], [2.548, 9.973, 20.149], [6.886, 10.003, 20.387], [8.436, 4.75, 20.002], [2.509, 6.662, 20.178], [8.192, 9.997, 22.109], [10.471, 6.499, 21.043], [10.47, 9.997, 21.051], [5.996, 8.253, 21.01], [0.683, 4.747, 22.816], [3.884, 4.752, 20.054], [3.995, 1.28, 20.057], [8.063, 8.224, 14.346], [8.761, 4.747, 17.845], [6.339, 2.821, 16.557], [9.905, 5.356, 15.596], [9.408, 8.252, 21.752], [8.792, 8.12, 17.994], [3.051, 4.753, 21.928], [4.767, 8.746, 16.222], [2.472, 2.976, 20.095], [2.992, 1.283, 18.231], [7.246, 9.84, 14.937], [1.827, 9.941, 16.243], [2.862, 8.22, 15.731], [4.977, 10.019, 19.561], [0.683, 1.252, 22.825], [9.148, 1.484, 17.918], [8.095, 5.654, 13.593], [3.459, 2.25, 13.572], [2.357, 4.898, 18.533], [1.722, 2.998, 21.976], [0.682, 8.246, 22.823], [8.332, 10.127, 17.766], [1.688, 10.098, 18.258], [6.791, 7.065, 15.519], [7.556, 3.039, 18.384], [5.164, 4.541, 16.915], [7.103, 6.175, 12.563], [9.275, 2.048, 15.244], [9.973, 6.305, 18.204], [10.261, 3.412, 17.866], [8.363, 2.565, 12.657], [9.089, 3.217, 14.225], [6.651, 3.931, 11.369], [10.359, 6.762, 15.91], [5.649, 1.157, 17.351], [6.589, 8.479, 18.005], [8.069, 1.805, 16.188], [1.345, 10.049, 9.145], [8.62, 0.263, 11.239], [6.729, 7.884, 10.143], [0.958, 0.427, 15.37]]}, "structure_after_r2SCAN": {"cell_angstrom": [10.5, 10.5, 28.0], "elements": "O O Si O Si Si Si O O O O Si O O O O O O O Si O Si O Si O Si Si O O Si O Si O O O O O Si O O Si O Si Si O O Si O O O O Si Si O O O Si O Si O O O O O O O O Si O Si Si O O O O O Hf O O Hf Hf Hf O O Hf O O O O O Hf O O Hf Hf Hf Hf O O O O O Hf O Hf O O O Hf O O O O O O O Hf Hf Hf Hf Hf O Hf Hf O O O O O O Hf O O Hf O O O Hf O O Hf O O O Be Be O O Li O Be Be O O O Li Be O Be", "tags": "101011100100100101101010100100100100001110111010000001001110011101100010112121111111211222211212121111211221211222221111112121111111211112211111111111111111111", "positions_angstrom": [[3.561, 0.965, 9.832], [4.858, 1.587, 7.643], [5.974, 6.579, 10.07], [4.294, 5.002, 6.722], [0.261, 1.557, 11.073], [3.733, 10.252, 10.916], [3.223, 7.332, 9.952], [9.667, 4.363, 6.126], [8.791, 8.791, 8.27], [0.847, 10.516, 10.893], [9.619, 6.216, 7.789], [8.195, 3.984, 6.747], [4.473, 6.679, 10.729], [8.882, 0.385, 5.175], [7.023, 5.058, 6.391], [10.334, 2.559, 9.811], [2.601, 3.229, 5.91], [3.144, 0.278, 12.288], [8.012, 3.46, 10.916], [2.325, 1.642, 6.011], [6.638, 7.874, 12.693], [7.65, 1.052, 6.021], [9.485, 1.388, 12.044], [9.894, 7.629, 8.526], [2.868, 8.884, 10.445], [5.708, 5.776, 6.979], [1.197, 8.036, 6.25], [0.848, 7.026, 12.165], [0.794, 8.129, 7.847], [0.125, 5.529, 6.696], [6.778, 5.688, 11.174], [8.999, 10.402, 8.275], [2.305, 1.253, 7.614], [5.224, 9.79, 11.157], [0.942, 1.291, 5.268], [7.701, 0.554, 7.573], [5.988, 5.991, 8.566], [3.509, 1.893, 8.521], [5.662, 3.624, 12.347], [7.706, 9.942, 11.878], [4.786, 3.483, 13.684], [0.524, 9.231, 5.398], [6.573, 8.945, 11.445], [2.353, 1.588, 12.906], [1.519, 2.363, 11.746], [8.339, 3.732, 8.344], [3.86, 5.181, 15.888], [3.242, 3.494, 8.53], [4.696, 9.592, 7.087], [5.389, 7.23, 6.317], [7.774, 2.646, 5.968], [4.857, 0.524, 6.386], [4.173, 8.086, 6.994], [10.099, 5.03, 10.378], [3.883, 7.493, 8.488], [3.593, 0.827, 5.402], [9.183, 3.723, 9.835], [2.419, 8.67, 13.885], [0.486, 6.354, 10.768], [1.544, 5.079, 7.356], [6.196, 0.616, 5.487], [10.429, 1.75, 16.01], [4.272, 4.91, 14.325], [10.081, 7.552, 10.092], [0.556, 6.672, 5.629], [9.014, 0.354, 9.765], [1.93, 6.379, 9.94], [10.387, 0.167, 5.755], [2.803, 8.039, 6.134], [2.924, 4.26, 7.125], [8.77, 5.075, 14.762], [10.269, 0.291, 7.365], [4.932, 3.616, 19.526], [8.376, 1.709, 19.957], [5.996, 5.311, 20.992], [9.864, 8.965, 13.496], [1.721, 7.057, 21.969], [4.93, 7.053, 19.352], [2.933, 8.796, 18.182], [1.425, 7.32, 18.377], [5.683, 7.374, 17.001], [1.011, 9.049, 12.598], [1.31, 0.825, 13.856], [8.34, 8.791, 20.02], [9.406, 1.808, 21.747], [2.703, 4.141, 16.334], [0.503, 1.665, 18.65], [5.994, 1.81, 20.999], [8.192, 3.558, 22.093], [3.051, 8.809, 21.93], [6.884, 7.063, 20.374], [7.753, 4.863, 16.065], [5.669, 2.794, 14.843], [1.721, 10.554, 21.972], [4.0, 8.836, 20.11], [6.885, 3.56, 20.374], [1.774, 3.5, 18.022], [8.19, 7.053, 22.089], [7.366, 6.792, 18.27], [3.789, 6.818, 16.079], [9.236, 8.321, 16.02], [0.289, 9.173, 18.529], [9.408, 5.309, 21.734], [1.314, 7.55, 16.377], [6.418, 10.513, 16.625], [3.047, 1.807, 21.92], [10.47, 3.551, 21.03], [2.547, 10.521, 20.138], [6.885, 10.561, 20.377], [8.439, 5.299, 19.993], [2.525, 7.203, 20.18], [8.19, 10.555, 22.1], [10.469, 7.056, 21.033], [10.468, 10.554, 21.042], [5.994, 8.81, 21.001], [0.681, 5.304, 22.807], [3.88, 5.31, 20.049], [3.999, 1.834, 20.047], [8.036, 8.586, 14.307], [8.773, 5.276, 17.846], [6.345, 3.304, 16.613], [9.958, 5.831, 15.543], [9.406, 8.809, 21.742], [8.824, 8.643, 17.984], [3.049, 5.31, 21.919], [4.813, 9.267, 16.204], [2.477, 3.531, 20.088], [2.999, 1.828, 18.216], [7.302, 10.244, 14.876], [1.866, 10.426, 16.235], [2.896, 8.709, 15.75], [4.971, 10.563, 19.582], [0.681, 1.809, 22.816], [9.159, 1.993, 17.934], [8.138, 5.975, 13.571], [3.448, 2.579, 13.485], [2.365, 5.439, 18.52], [1.72, 3.556, 21.967], [0.68, 8.803, 22.814], [8.392, 10.632, 17.736], [1.704, 10.638, 18.243], [6.788, 7.477, 15.496], [7.575, 3.575, 18.393], [5.189, 5.04, 16.885], [7.121, 6.408, 12.556], [9.284, 2.458, 15.279], [9.992, 6.819, 18.202], [10.26, 3.926, 17.832], [8.548, 2.797, 12.677], [9.164, 3.594, 14.232], [6.732, 4.123, 11.429], [10.376, 7.247, 15.885], [5.743, 1.632, 17.474], [6.621, 9.026, 17.967], [8.05, 2.243, 16.192], [1.349, 10.043, 9.149], [8.65, 0.384, 11.234], [6.693, 8.027, 10.09], [0.971, 0.865, 15.353]]}, "run_times": ["melt and quench of 2 cells with the learned potential PET-MAD, 64 runs (159 atoms): 2,230 to 5,603 s each on 4 vCPUs (AMD EPYC, Intel Xeon).", "r²SCAN relaxation, 128 runs (159 atoms): 107 to 1,411 s each on 16 vCPUs (AMD EPYC, Intel Xeon).", "HSE06 single point, 4 runs (159 atoms): 487 to 757 s each on 16 vCPUs (AMD EPYC, Intel Xeon)."]}